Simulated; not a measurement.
{"property": "binding of a point defect to a dislocation", "host": "SiC", "host_structure": "zinc-blende", "dislocation": "Lomer edge dislocation", "burgers_vector": "1/2⟨110⟩, 3.08 Å long", "line": "⟨110⟩", "glide_plane": "{001}", "core": "C core", "form": "5/7 ring (rings as seen along the line)", "defect": "interstitial He", "series": ["Interstitials at the Lomer edge dislocation (C core) in 3C-SiC, by defect", "Interstitial He at the dislocations of 3C-SiC, by dislocation"], "definition": "The defect's energy in the perfect crystal less that at its best place found at the core, each over the same cell without it, so that a positive value means attraction. The defect is defined by the atoms added and removed, and may take any shape. The main value has the Fermi level at the middle of each method's own gap, and on each side the charge that HSE06 makes stable there, among those found. The cores' own bands keep their filling.", "cell": "A periodic cell of 560 atoms, 12.3 Å long along the line, has two straight dislocations of opposite sign. Each lies 15 Å from the nearest other, and the cell was strained to cancel its mean stress, except along the line. The two cores are chemically unlike. One dislocation takes the defect.", "method": "Plane-wave PAW DFT in our DFT code, at 0 K, with no vibrations or spin–orbit coupling. Every run has a cutoff of 330 eV (the middle of its fade, and below the program's default for many elements) and Gaussian smearing of 0.01 eV. r²SCAN relaxed the structures, at its own lattice. The values in HSE06 and a dielectric-dependent r²SCAN hybrid (15.3% exact exchange, which is 1/ε∞ in r²SCAN) are single points on those. Each supercell's energy follows our DFT code's search for lower electronic states, magnetic ones included. The reference is a perfect supercell of 576 atoms with the same length along the line. Forces are under 0.02 eV/Å, at the k-point (¼, ¼, ¼). Charged cells have Kumagai and Oba's correction, with r²SCAN's static permittivity (a mean of 9.8), and the two cells are aligned by the potential at the atoms farthest from the cores. A charge counts only where our own test finds its carriers bound to the defect, and not spread through the cell or along a core. A carrier that only a hybrid's own relaxation would trap is missed.", "search": "At the core the learned potential PET-MAD made 94 relaxations, from unlike hollows and other places and from random leaps. At each charge of the main search another learned potential relaxed 74 starts. DFT relaxed 5 structures: the lowest of those, and at other charges its own lowest. The perfect crystal was searched likewise, with 4 in DFT.", "known_errors": "This kind of calculation missed its small check against measurements. In Si, r²SCAN binds neutral O 44% and neutral B 90% more strongly than measured, and neutral Au 53% more weakly, though measurements average over sites. A weaker check of sites, mostly against images of nitride alloys, passed with 9 of 10: in eight cases in GaN, AlN and diamond (four from one experiment) r²SCAN puts the solute on the observed side of the core, as its size alone would, and in GaN it picks the dislocation that gathers more Al, but not the one that gathers more Mg. Binding energies in other hosts, and the charge levels, are unchecked. In 15 repeats, a cell with 1.8 times the atoms changed r²SCAN's binding by 0.025 eV (3%) on average, and by up to 0.08 eV (20%) for a charged dopant in GaAs. In 5, a longer line changed it by 0.016 eV (1%) on average. In 29 random cases, two searches from different seeds, one twice as wide and neither with exchanges of atoms, gave main values within 0.05 eV in 25. For a vacancy and an interstitial in SiC they differed by 0.6 and 0.7 eV (19 and 66%). In 6 cases the energy at some charge differed by over 0.1 eV, so the other charges and the levels are less sure. On 67 bindings in 14 semiconductors, r²SCAN in VASP differed by 0.024 eV (2%) on average, and at most by 0.18 eV (43%), for Cu in InP. That leaves out five in which VASP ended in another spin state, and those in which it gave no value. In 58 tests of r²SCAN, PBEsol and RPBE on small cells, these settings gave forces within 0.5% of those at 600 eV with the default cores.", "doubts": ["Some of these results are doubtful; see the notes after them."], "charge": {"at_the_core": 0, "in_the_perfect_crystal": 0}, "binding_energy_eV": {"r²SCAN": 1.5, "HSE06": 1.43, "dielectric-dependent r²SCAN hybrid": 1.49}, "agreement": "All find attraction. They span 0.07 eV, or 5% of their mean size.", "by_charge": {"+2": {"r²SCAN at the core": "leaves holes in a band", "r²SCAN in the perfect crystal": "leaves holes in a band"}, "0": {"r²SCAN at the core": "6 C + 7 Si at 2.19–2.65 Å, 0.0 μB", "r²SCAN in the perfect crystal": "4 Si + 6 C at 1.94–2.20 Å, 0.0 μB", "binding_eV": {"r²SCAN": 1.5, "HSE06": 1.43}}, "−2": {"r²SCAN at the core": "leaves electrons in a band", "r²SCAN in the perfect crystal": "leaves electrons in a band"}}, "charge_levels": {"about": "Transitions between the charges that count, in eV above the perfect crystal's valence edge, so with no shallow, hydrogen-like ones. HSE06 has only the charges that r²SCAN makes stable in or near its gap, at the core or in the crystal. The core's are given only within the window in which the clean core stays neutral, as judged by the clean array's bands and by opening a bond to trap two carriers.", "r²SCAN": {"crystal's_gap": 1.72, "in_the_perfect_crystal": "none found", "window": [0.34, 1.66], "at_the_core": "none found", "binding_eV_with_the_Fermi_level_at_the_window's_ends": [1.5, 1.5]}, "HSE06": {"crystal's_gap": 2.23, "in_the_perfect_crystal": "none found", "window": [0.34, 2.18], "at_the_core": "none found", "binding_eV_with_the_Fermi_level_at_the_window's_ends": [1.43, 1.43]}}, "by_place": {"about": "r²SCAN's binding at each unlike place that it relaxed, with the charge 0 there and in the perfect crystal. ", "columns": ["x from the core's middle (Å)", "y", "the clean site's volume (% over the crystal's)", "nearest atoms", "binding (eV)"], "rows": [[0.0, -0.8, 1.1, "6 C + 7 Si at 2.19–2.65 Å", 1.5], [0.0, -1.7, 7.9, "4 Si + 7 C at 2.16–2.65 Å", 1.47], [1.6, -4.3, 11.5, "4 Si + 6 C at 2.00–2.36 Å", 0.54]]}, "structures_in_r²SCAN": {"about": "Of the main states. Atoms are given in Å from the guest, with z along the line, and at the core y normal to {001}. The crystal's nearest neighbours are 1.89 Å apart. An interstitial's clean site is the six nearest atoms of the clean cell. A Löwdin charge depends on its basis, and suits only a comparison of the two places.", "clean_core": {"period_ang": 3.08, "in_6.16_ang_of_line": {"rings_of_3_4_5_or_7_atoms": {"5": 4, "7": 4}, "atoms_without_their_four_usual_neighbours": {"C bonded to 1 C and 3 Si": 4}}, "shortest_and_longest_bonds_ang": {"Si–C": [1.79, 2.07], "C–C": [1.64, 1.64]}, "least_and_greatest_bond_angle_deg": [92, 129]}, "at_the_core": {"ang_from_the_core's_middle": 0.8, "side": "away from the extra half-plane (stretched)", "clean_site's_Voronoi_volume_percent_over_the_crystal's": 1.1, "electron's_potential_energy_at_the_clean_site_over_the_far_atoms'_eV": -0.62, "nearest_atoms": "6 C + 7 Si at 2.19–2.65 Å", "host_atoms_that_moved_over_0.3_bonds": 0, "Lowdin_charge_e": 0.05, "moment_added_to_the_cell_muB": 0.0, "atoms": ["He 0.00 0.00 0.00", "C -0.83 1.30 -1.56", "C 0.83 1.30 -1.56", "C -0.83 1.30 1.56", "C 0.83 1.30 1.56", "C -1.80 -1.28 0.00", "C 1.80 -1.28 0.00", "Si 0.00 -2.36 0.00", "Si -2.01 -0.15 -1.55", "Si -2.01 -0.15 1.55", "Si 2.01 -0.15 1.55", "Si 2.01 -0.15 -1.55", "Si -1.29 2.31 0.00", "Si 1.29 2.31 0.00"]}, "in_the_perfect_crystal": {"nearest_atoms": "4 Si + 6 C at 1.94–2.20 Å", "host_atoms_that_moved_over_0.3_bonds": 0, "Lowdin_charge_e": 0.14, "moment_added_to_the_cell_muB": 0.0, "relaxation_volume_from_the_cell's_pressure_ang3": 3.9, "atoms": ["He 0.00 0.00 0.00", "Si 0.92 -0.65 1.59", "Si -1.83 -0.65 0.00", "Si 0.92 -0.65 -1.59", "Si 0.00 1.94 0.00", "C 0.90 1.27 1.55", "C -0.90 -1.27 1.55", "C -0.90 -1.27 -1.55", "C -1.79 1.27 0.00", "C 0.90 1.27 -1.55", "C 1.79 -1.27 0.00"]}}, "notes_on_the_results": {"doubts": ["So whatever happens over about 5 Å from a core may owe more to the cell than to a lone dislocation."]}, "run_times": ["r²SCAN relaxation of the host alone in the dipole's cell, with a search for lower electronic states, in our DFT code (560 atoms): 261 s on 16 vCPUs (AMD EPYC).", "a search of a defect's sites and shapes, with the learned potential PET-MAD, 2 runs (560 to 576 atoms): 343 to 532 s each on 16 vCPUs (Intel Xeon).", "r²SCAN relaxation of the defect in the dipole's cell, with a search for lower electronic states, in our DFT code, 5 runs (561 atoms): 18 to 23 s each on one H100.", "relaxations with a learned potential, and not DFT, 6 runs (561 to 577 atoms): 6 to 22 s each on one shared H100.", "HSE06 single point of the defect in the dipole's cell, with a search for lower electronic states, in our DFT code (561 atoms): 29 s on one H100.", "HSE06 single point of the host alone in the dipole's cell, with a search for lower electronic states, in our DFT code (560 atoms): 32 s on one H100.", "r²SCAN relaxation of carriers that the clean core traps, in the dipole's cell, with a search for lower electronic states, in our DFT code, 2 runs (560 atoms): 290 to 336 s each on 16 vCPUs (AMD EPYC).", "dielectric-dependent r²SCAN hybrid single point of the defect in the dipole's cell, with a search for lower electronic states, in our DFT code (561 atoms): 39 s on one H100.", "dielectric-dependent r²SCAN hybrid single point of the host alone in the dipole's cell, with a search for lower electronic states, in our DFT code (560 atoms): 39 s on one H200.", "r²SCAN relaxation of the host alone in the perfect supercell, with a search for lower electronic states, in our DFT code (576 atoms): 245 s on 16 vCPUs (AMD EPYC).", "r²SCAN relaxation of the defect in the perfect supercell, with a search for lower electronic states, in our DFT code, 4 runs (577 atoms): 17 to 24 s each on one H100.", "HSE06 single point of the defect in the perfect supercell, with a search for lower electronic states, in our DFT code (577 atoms): 29 s on one H100.", "HSE06 single point of the host alone in the perfect supercell, with a search for lower electronic states, in our DFT code (576 atoms): 29 s on one H200.", "dielectric-dependent r²SCAN hybrid single point of the defect in the perfect supercell, with a search for lower electronic states, in our DFT code (577 atoms): 39 s on one H100.", "dielectric-dependent r²SCAN hybrid single point of the host alone in the perfect supercell, with a search for lower electronic states, in our DFT code (576 atoms): 36 s on one H200."]}